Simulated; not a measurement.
{"formula": "Gd3MoO7", "space_group": "Pnma", "property": "infrared spectrum", "method": {"name": "r²SCAN+U (U = 2.7 eV on Mo), from the harmonic vibrations at Γ and the Born charges, with those charges from Berry phases, and with the electronic permittivity in HSE06", "program": "dft", "known_error": "In our tests of r²SCAN on 200 measured infrared and Raman lines of 41 crystals, half of the frequencies were within 1.6% and nine in ten within 7%, soft ones worst, but no intensity was compared with a measurement; none of those tests was on a magnet."}, "notes": ["In our tests HSE06's electronic permittivity was 5% below the measured one in MnO, and 7 to 25% below PBEsol+U's in four oxides.", "By symmetry, the optical modes are 18Ag + 15B1g + 18B2g + 15B3g, seen in Raman spectra alone; 17B1u + 14B2u + 17B3u, seen in infrared spectra alone; and 15Au, seen in neither.", "Only a few kinds of bond are examined in naming a mode's motion, so it may also stretch others.", "The lines are at their harmonic, transverse frequencies, and a negative one is imaginary. Stability away from Γ wasn't calculated. Intensities are areas, averaged over directions and for a mole of the formula as it's written. A relative one has the largest as 100, and is null where symmetry forbids the line. Brackets give the direction of the field that is absorbed. Only the main shares of the kinetic energy are given.", "The remaining notes are on the crystal's structure and ground state.", "The gap in r²SCAN+U may be too narrow, but a U on Mo or W can also open a gap in a crystal that is really a metal.", "r²SCAN+U can choose the wrong magnetic order, or give one to a crystal that really has none."], "caution": "Some of these results are doubtful; see the notes after them.", "structure": {"cell": {"a": 7.396, "b": 10.666, "c": 7.543}, "sites": [["Gd", "4c", 0.017, 0.25, 0.2], ["Gd", "8d", 0.2466, 0.5256, 0.0417], ["Mo", "4c", 0.4959, 0.25, 0.7548], ["O", "4c", 0.2449, 0.25, 0.6505], ["O", "8d", 0.0398, 0.1262, 0.9498], ["O", "8d", 0.0454, 0.6086, 0.3952], ["O", "8d", 0.2396, 0.6164, 0.7684]], "relaxed_in": "r²SCAN+U (U = 2.7 eV on Mo)", "starting_structure": "a calculated one from the Alexandria database"}, "values": {"infrared_active_lines": 48, "strongest_line_cm-1": null, "as_calculated_for_the_unstable_structure": {"strongest_line_cm-1": 383, "its_intensity_km_per_mol": 2024, "total_intensity_km_per_mol": 12719, "highest_polar_longitudinal_frequency_cm-1": 814, "lines": [{"frequency_cm-1": -50, "symmetry": "Au", "relative_intensity": null, "raman_active": false, "kinetic_energy": "O 59%, Gd 41%"}, {"frequency_cm-1": 77, "symmetry": "B1g", "relative_intensity": null, "raman_active": true, "kinetic_energy": "Gd 75%, O 25%"}, {"frequency_cm-1": 80, "symmetry": "B2u (∥ b)", "relative_intensity": 10, "raman_active": false, "kinetic_energy": "Gd 77%, O 20%"}, {"frequency_cm-1": 80, "symmetry": "Ag", "relative_intensity": null, "raman_active": true, "kinetic_energy": "Gd 94%"}, {"frequency_cm-1": 82, "symmetry": "Au", "relative_intensity": null, "raman_active": false, "kinetic_energy": "Gd 88%"}, {"frequency_cm-1": 83, "symmetry": "B3g", "relative_intensity": null, "raman_active": true, "kinetic_energy": "Gd 83%"}, {"frequency_cm-1": 90, "symmetry": "B1g", "relative_intensity": null, "raman_active": true, "kinetic_energy": "Gd 86%"}, {"frequency_cm-1": 91, "symmetry": "B1u (∥ c)", "relative_intensity": 0, "raman_active": false, "kinetic_energy": "Gd 92%"}, {"frequency_cm-1": 93, "symmetry": "B2u (∥ b)", "relative_intensity": 2, "raman_active": false, "kinetic_energy": "Gd 65%, O 19%, Mo 16%"}, {"frequency_cm-1": 95, "symmetry": "Ag", "relative_intensity": null, "raman_active": true, "kinetic_energy": "Gd 95%"}, {"frequency_cm-1": 97, "symmetry": "B2g", "relative_intensity": null, "raman_active": true, "kinetic_energy": "Gd 69%, Mo 19%"}, {"frequency_cm-1": 97, "symmetry": "Au", "relative_intensity": null, "raman_active": false, "kinetic_energy": "Gd 75%, O 25%"}, {"frequency_cm-1": 98, "symmetry": "B1u (∥ c)", "relative_intensity": 0, "raman_active": false, "kinetic_energy": "Gd 94%"}, {"frequency_cm-1": 98, "symmetry": "B3u (∥ a)", "relative_intensity": 0, "raman_active": false, "kinetic_energy": "Gd 82%"}, {"frequency_cm-1": 102, "symmetry": "Au", "relative_intensity": null, "raman_active": false, "kinetic_energy": "Gd 94%"}, {"frequency_cm-1": 103, "symmetry": "B2g", "relative_intensity": null, "raman_active": true, "kinetic_energy": "Gd 96%"}, {"frequency_cm-1": 104, "symmetry": "Ag", "relative_intensity": null, "raman_active": true, "kinetic_energy": "Gd 87%"}, {"frequency_cm-1": 111, "symmetry": "B3u (∥ a)", "relative_intensity": 0, "raman_active": false, "kinetic_energy": "Gd 85%"}, {"frequency_cm-1": 112, "symmetry": "B1g", "relative_intensity": null, "raman_active": true, "kinetic_energy": "Gd 83%"}, {"frequency_cm-1": 112, "symmetry": "B2u (∥ b)", "relative_intensity": 29, "raman_active": false, "kinetic_energy": "Gd 55%, O 41%"}, {"frequency_cm-1": 115, "symmetry": "B3g", "relative_intensity": null, "raman_active": true, "kinetic_energy": "Gd 74%, O 16%"}, {"frequency_cm-1": 122, "symmetry": "B2g", "relative_intensity": null, "raman_active": true, "kinetic_energy": "Gd 90%"}, {"frequency_cm-1": 126, "symmetry": "B3g", "relative_intensity": null, "raman_active": true, "kinetic_energy": "Gd 46%, O 46%"}, {"frequency_cm-1": 128, "symmetry": "Ag", "relative_intensity": null, "raman_active": true, "kinetic_energy": "Gd 59%, Mo 33%"}, {"frequency_cm-1": 133, "symmetry": "Ag", "relative_intensity": null, "raman_active": true, "kinetic_energy": "Mo 58%, Gd 34%"}, {"frequency_cm-1": 134, "symmetry": "B1u (∥ c)", "relative_intensity": 0, "raman_active": false, "kinetic_energy": "Gd 84%"}, {"frequency_cm-1": 137, "symmetry": "Ag", "relative_intensity": null, "raman_active": true, "kinetic_energy": "Gd 85%"}, {"frequency_cm-1": 142, "symmetry": "B3g", "relative_intensity": null, "raman_active": true, "kinetic_energy": "Gd 83%"}, {"frequency_cm-1": 142, "symmetry": "B1g", "relative_intensity": null, "raman_active": true, "kinetic_energy": "Gd 49%, O 38%"}, {"frequency_cm-1": 145, "symmetry": "Au", "relative_intensity": null, "raman_active": false, "kinetic_energy": "O 58%, Gd 32%"}, {"frequency_cm-1": 148, "symmetry": "B3u (∥ a)", "relative_intensity": 2, "raman_active": false, "kinetic_energy": "Gd 45%, Mo 39%, O 16%"}, {"frequency_cm-1": 152, "symmetry": "B1g", "relative_intensity": null, "raman_active": true, "kinetic_energy": "Gd 77%, O 21%"}, {"frequency_cm-1": 158, "symmetry": "B3u (∥ a)", "relative_intensity": 0, "raman_active": false, "kinetic_energy": "Gd 58%, Mo 24%, O 18%"}, {"frequency_cm-1": 164, "symmetry": "B2g", "relative_intensity": null, "raman_active": true, "kinetic_energy": "Gd 51%, O 29%, Mo 20%"}, {"frequency_cm-1": 169, "symmetry": "B2g", "relative_intensity": null, "raman_active": true, "kinetic_energy": "Gd 81%"}, {"frequency_cm-1": 170, "symmetry": "B1u (∥ c)", "relative_intensity": 5, "raman_active": false, "kinetic_energy": "Gd 88%"}, {"frequency_cm-1": 170, "symmetry": "B2u (∥ b)", "relative_intensity": 2, "raman_active": false, "kinetic_energy": "O 86%"}, {"frequency_cm-1": 173, "symmetry": "B3u (∥ a)", "relative_intensity": 0, "raman_active": false, "kinetic_energy": "Gd 90%"}, {"frequency_cm-1": 177, "symmetry": "B3g", "relative_intensity": null, "raman_active": true, "kinetic_energy": "Gd 77%, O 23%"}, {"frequency_cm-1": 183, "symmetry": "B1u (∥ c)", "relative_intensity": 23, "raman_active": false, "kinetic_energy": "Gd 47%, O 38%, Mo 15%"}, {"frequency_cm-1": 185, "symmetry": "Ag", "relative_intensity": null, "raman_active": true, "kinetic_energy": "O 62%, Gd 20%, Mo 17%"}, {"frequency_cm-1": 187, "symmetry": "Au", "relative_intensity": null, "raman_active": false, "kinetic_energy": "O 48%, Gd 46%"}, {"frequency_cm-1": 192, "symmetry": "B3u (∥ a)", "relative_intensity": 0, "raman_active": false, "kinetic_energy": "Gd 43%, O 31%, Mo 26%"}, {"frequency_cm-1": 202, "symmetry": "B1g", "relative_intensity": null, "raman_active": true, "kinetic_energy": "Mo 45%, O 45%"}, {"frequency_cm-1": 211, "symmetry": "B2g", "relative_intensity": null, "raman_active": true, "kinetic_energy": "Gd 85%"}, {"frequency_cm-1": 212, "symmetry": "Au", "relative_intensity": null, "raman_active": false, "kinetic_energy": "O 51%, Mo 39%"}, {"frequency_cm-1": 219, "symmetry": "B2u (∥ b)", "relative_intensity": 12, "raman_active": false, "kinetic_energy": "Gd 65%, O 30%"}, {"frequency_cm-1": 232, "symmetry": "B3g", "relative_intensity": null, "raman_active": true, "kinetic_energy": "O 47%, Mo 34%, Gd 20%"}, {"frequency_cm-1": 244, "symmetry": "B2u (∥ b)", "relative_intensity": 0, "raman_active": false, "kinetic_energy": "O 57%, Gd 32%"}, {"frequency_cm-1": 245, "symmetry": "Au", "relative_intensity": null, "raman_active": false, "kinetic_energy": "O 86%"}, {"frequency_cm-1": 252, "symmetry": "B3g", "relative_intensity": null, "raman_active": true, "kinetic_energy": "O 86%"}, {"frequency_cm-1": 262, "symmetry": "B3u (∥ a)", "relative_intensity": 85, "raman_active": false, "kinetic_energy": "O 77%"}, {"frequency_cm-1": 262, "symmetry": "B1u (∥ c)", "relative_intensity": 16, "raman_active": false, "kinetic_energy": "O 53%, Mo 38%"}, {"frequency_cm-1": 263, "symmetry": "B2g", "relative_intensity": null, "raman_active": true, "kinetic_energy": "O 77%, Mo 16%"}, {"frequency_cm-1": 266, "symmetry": "B3g", "relative_intensity": null, "raman_active": true, "kinetic_energy": "O 97%"}, {"frequency_cm-1": 270, "symmetry": "B1u (∥ c)", "relative_intensity": 0, "raman_active": false, "kinetic_energy": "Mo 53%, O 43%"}, {"frequency_cm-1": 272, "symmetry": "B2g", "relative_intensity": null, "raman_active": true, "kinetic_energy": "Mo 63%, O 29%"}, {"frequency_cm-1": 272, "symmetry": "Ag", "relative_intensity": null, "raman_active": true, "kinetic_energy": "O 57%, Mo 31%"}, {"frequency_cm-1": 276, "symmetry": "B3u (∥ a)", "relative_intensity": 0, "raman_active": false, "kinetic_energy": "O 63%, Mo 31%"}, {"frequency_cm-1": 278, "symmetry": "B2u (∥ b)", "relative_intensity": 32, "raman_active": false, "kinetic_energy": "O 93%"}, {"frequency_cm-1": 280, "symmetry": "B1g", "relative_intensity": null, "raman_active": true, "kinetic_energy": "O 89%"}, {"frequency_cm-1": 286, "symmetry": "Ag", "relative_intensity": null, "raman_active": true, "kinetic_energy": "O 82%"}, {"frequency_cm-1": 290, "symmetry": "Au", "relative_intensity": null, "raman_active": false, "kinetic_energy": "O 98%"}, {"frequency_cm-1": 299, "symmetry": "B2u (∥ b)", "relative_intensity": 46, "raman_active": false, "kinetic_energy": "O 93%"}, {"frequency_cm-1": 308, "symmetry": "B1g", "relative_intensity": null, "raman_active": true, "kinetic_energy": "O 91%"}, {"frequency_cm-1": 311, "symmetry": "B2u (∥ b)", "relative_intensity": 6, "raman_active": false, "kinetic_energy": "O 98%"}, {"frequency_cm-1": 311, "symmetry": "Ag", "relative_intensity": null, "raman_active": true, "kinetic_energy": "O 94%"}, {"frequency_cm-1": 315, "symmetry": "B3g", "relative_intensity": null, "raman_active": true, "kinetic_energy": "O 94%"}, {"frequency_cm-1": 315, "symmetry": "B3u (∥ a)", "relative_intensity": 6, "raman_active": false, "kinetic_energy": "O 95%"}, {"frequency_cm-1": 317, "symmetry": "B1u (∥ c)", "relative_intensity": 6, "raman_active": false, "kinetic_energy": "O 92%"}, {"frequency_cm-1": 321, "symmetry": "B1g", "relative_intensity": null, "raman_active": true, "kinetic_energy": "O 95%"}, {"frequency_cm-1": 326, "symmetry": "Au", "relative_intensity": null, "raman_active": false, "kinetic_energy": "O 86%"}, {"frequency_cm-1": 328, "symmetry": "B3g", "relative_intensity": null, "raman_active": true, "kinetic_energy": "O 99%"}, {"frequency_cm-1": 328, "symmetry": "B3u (∥ a)", "relative_intensity": 51, "raman_active": false, "kinetic_energy": "O 90%"}, {"frequency_cm-1": 332, "symmetry": "B1g", "relative_intensity": null, "raman_active": true, "kinetic_energy": "O 98%"}, {"frequency_cm-1": 332, "symmetry": "Ag", "relative_intensity": null, "raman_active": true, "kinetic_energy": "O 91%"}, {"frequency_cm-1": 342, "symmetry": "B2g", "relative_intensity": null, "raman_active": true, "kinetic_energy": "O 92%"}, {"frequency_cm-1": 348, "symmetry": "B1g", "relative_intensity": null, "raman_active": true, "kinetic_energy": "O 96%"}, {"frequency_cm-1": 351, "symmetry": "B2u (∥ b)", "relative_intensity": 30, "raman_active": false, "kinetic_energy": "O 74%, Mo 23%"}, {"frequency_cm-1": 358, "symmetry": "B1u (∥ c)", "relative_intensity": 0, "raman_active": false, "kinetic_energy": "O 95%"}, {"frequency_cm-1": 360, "symmetry": "Au", "relative_intensity": null, "raman_active": false, "kinetic_energy": "O 94%"}, {"frequency_cm-1": 365, "symmetry": "B3g", "relative_intensity": null, "raman_active": true, "kinetic_energy": "O 91%"}, {"frequency_cm-1": 373, "symmetry": "Au", "relative_intensity": null, "raman_active": false, "kinetic_energy": "O 98%"}, {"frequency_cm-1": 375, "symmetry": "B2u (∥ b)", "relative_intensity": 4, "raman_active": false, "kinetic_energy": "O 94%"}, {"frequency_cm-1": 376, "symmetry": "Ag", "relative_intensity": null, "raman_active": true, "kinetic_energy": "O 97%"}, {"frequency_cm-1": 382, "symmetry": "B2g", "relative_intensity": null, "raman_active": true, "kinetic_energy": "O 94%"}, {"frequency_cm-1": 383, "symmetry": "B1u (∥ c)", "relative_intensity": 100, "raman_active": false, "kinetic_energy": "O 90%"}, {"frequency_cm-1": 394, "symmetry": "B1g", "relative_intensity": null, "raman_active": true, "kinetic_energy": "O 98%"}, {"frequency_cm-1": 397, "symmetry": "B2g", "relative_intensity": null, "raman_active": true, "kinetic_energy": "O 97%"}, {"frequency_cm-1": 404, "symmetry": "B3g", "relative_intensity": null, "raman_active": true, "kinetic_energy": "O 91%"}, {"frequency_cm-1": 409, "symmetry": "B3u (∥ a)", "relative_intensity": 0, "raman_active": false, "kinetic_energy": "O 99%"}, {"frequency_cm-1": 410, "symmetry": "B2g", "relative_intensity": null, "raman_active": true, "kinetic_energy": "O 95%"}, {"frequency_cm-1": 411, "symmetry": "B1u (∥ c)", "relative_intensity": 0, "raman_active": false, "kinetic_energy": "O 96%"}, {"frequency_cm-1": 412, "symmetry": "B2u (∥ b)", "relative_intensity": 3, "raman_active": false, "kinetic_energy": "O 88%"}, {"frequency_cm-1": 423, "symmetry": "Au", "relative_intensity": null, "raman_active": false, "kinetic_energy": "O 95%"}, {"frequency_cm-1": 427, "symmetry": "Ag", "relative_intensity": null, "raman_active": true, "kinetic_energy": "O 97%"}, {"frequency_cm-1": 432, "symmetry": "B1g", "relative_intensity": null, "raman_active": true, "kinetic_energy": "O 98%"}, {"frequency_cm-1": 433, "symmetry": "B2g", "relative_intensity": null, "raman_active": true, "kinetic_energy": "O 85%"}, {"frequency_cm-1": 445, "symmetry": "B1u (∥ c)", "relative_intensity": 0, "raman_active": false, "kinetic_energy": "O 100%"}, {"frequency_cm-1": 450, "symmetry": "Ag", "relative_intensity": null, "raman_active": true, "kinetic_energy": "O 99%"}, {"frequency_cm-1": 453, "symmetry": "B3u (∥ a)", "relative_intensity": 0, "raman_active": false, "kinetic_energy": "O 99%"}, {"frequency_cm-1": 457, "symmetry": "B3g", "relative_intensity": null, "raman_active": true, "kinetic_energy": "O 100%"}, {"frequency_cm-1": 460, "symmetry": "B1g", "relative_intensity": null, "raman_active": true, "kinetic_energy": "O 96%"}, {"frequency_cm-1": 475, "symmetry": "B1u (∥ c)", "relative_intensity": 11, "raman_active": false, "kinetic_energy": "O 77%, Mo 22%"}, {"frequency_cm-1": 478, "symmetry": "B3u (∥ a)", "relative_intensity": 20, "raman_active": false, "kinetic_energy": "O 90%", "motion": "stretches Mo–O"}, {"frequency_cm-1": 488, "symmetry": "B2u (∥ b)", "relative_intensity": 19, "raman_active": false, "kinetic_energy": "O 93%"}, {"frequency_cm-1": 490, "symmetry": "B2g", "relative_intensity": null, "raman_active": true, "kinetic_energy": "O 80%, Mo 18%"}, {"frequency_cm-1": 505, "symmetry": "Au", "relative_intensity": null, "raman_active": false, "kinetic_energy": "O 96%", "motion": "stretches Mo–O"}, {"frequency_cm-1": 522, "symmetry": "B2g", "relative_intensity": null, "raman_active": true, "kinetic_energy": "O 94%"}, {"frequency_cm-1": 527, "symmetry": "Ag", "relative_intensity": null, "raman_active": true, "kinetic_energy": "O 91%", "motion": "stretches Mo–O"}, {"frequency_cm-1": 529, "symmetry": "B3u (∥ a)", "relative_intensity": 4, "raman_active": false, "kinetic_energy": "O 99%"}, {"frequency_cm-1": 532, "symmetry": "B1u (∥ c)", "relative_intensity": 4, "raman_active": false, "kinetic_energy": "O 89%"}, {"frequency_cm-1": 541, "symmetry": "Ag", "relative_intensity": null, "raman_active": true, "kinetic_energy": "O 99%"}, {"frequency_cm-1": 544, "symmetry": "B3u (∥ a)", "relative_intensity": 0, "raman_active": false, "kinetic_energy": "O 94%"}, {"frequency_cm-1": 546, "symmetry": "B3g", "relative_intensity": null, "raman_active": true, "kinetic_energy": "O 96%", "motion": "stretches Mo–O"}, {"frequency_cm-1": 556, "symmetry": "B1u (∥ c)", "relative_intensity": 5, "raman_active": false, "kinetic_energy": "O 94%", "motion": "stretches Mo–O"}, {"frequency_cm-1": 573, "symmetry": "Au", "relative_intensity": null, "raman_active": false, "kinetic_energy": "O 94%", "motion": "stretches Mo–O"}, {"frequency_cm-1": 582, "symmetry": "B2u (∥ b)", "relative_intensity": 46, "raman_active": false, "kinetic_energy": "O 96%", "motion": "stretches Mo–O"}, {"frequency_cm-1": 606, "symmetry": "B2g", "relative_intensity": null, "raman_active": true, "kinetic_energy": "O 96%", "motion": "stretches Mo–O"}, {"frequency_cm-1": 615, "symmetry": "B3u (∥ a)", "relative_intensity": 27, "raman_active": false, "kinetic_energy": "O 98%", "motion": "stretches Mo–O"}, {"frequency_cm-1": 617, "symmetry": "Ag", "relative_intensity": null, "raman_active": true, "kinetic_energy": "O 98%", "motion": "stretches Mo–O"}, {"frequency_cm-1": 634, "symmetry": "B1u (∥ c)", "relative_intensity": 14, "raman_active": false, "kinetic_energy": "O 96%", "motion": "stretches Mo–O"}, {"frequency_cm-1": 649, "symmetry": "B3g", "relative_intensity": null, "raman_active": true, "kinetic_energy": "O 92%", "motion": "stretches Mo–O"}, {"frequency_cm-1": 684, "symmetry": "B2g", "relative_intensity": null, "raman_active": true, "kinetic_energy": "O 93%", "motion": "stretches Mo–O"}, {"frequency_cm-1": 715, "symmetry": "B1g", "relative_intensity": null, "raman_active": true, "kinetic_energy": "O 85%", "motion": "stretches Mo–O"}, {"frequency_cm-1": 757, "symmetry": "B3u (∥ a)", "relative_intensity": 0, "raman_active": false, "kinetic_energy": "O 98%", "motion": "stretches Mo–O"}, {"frequency_cm-1": 759, "symmetry": "Ag", "relative_intensity": null, "raman_active": true, "kinetic_energy": "O 99%", "motion": "stretches Mo–O"}, {"frequency_cm-1": 807, "symmetry": "B1u (∥ c)", "relative_intensity": 3, "raman_active": false, "kinetic_energy": "O 100%", "motion": "stretches Mo–O"}, {"frequency_cm-1": 816, "symmetry": "B2g", "relative_intensity": null, "raman_active": true, "kinetic_energy": "O 99%", "motion": "stretches Mo–O"}]}}, "ground_state": {"method": "r²SCAN+U", "program": "dft", "energy_above_hull_meV_per_atom": 3, "magnetic_order": "ferrimagnetic"}, "notes_on_the_results": {"notes": ["The second strongest line, at 262 cm⁻¹, is 85% as strong as the strongest, so a small error could make them change places. No line or strength counts as a value, since the structure is unstable.", "The Born charges, as means over directions and each element's atoms, are 4.07 for Gd, 6.40 for Mo and −2.66 for O. A line's dipole needn't follow from the mean Born charges, since their principal values run from −4.75 to −1.22 for O.", "An imaginary frequency means that in r²SCAN+U the crystal would distort along that vibration. Moving the atoms along the vibration at 50i cm⁻¹ would lower the space group to P2_12_12_1."]}, "run_times": {"this_property": ["r²SCAN+U finite-difference Γ-point phonons with their ground state (44 atoms, 36 k-points, spin-polarised): 71 min on 16 vCPUs (Intel Xeon).", "r²SCAN+U single point with Berry-phase polarisation, 37 runs (44 atoms, 100 k-points, spin-polarised): 76 s to 14 min each on 16 vCPUs, summing to 3.7 h.", "HSE06 single point (44 atoms, 18 k-points, spin-polarised): 39 min on 16 vCPUs (Intel Xeon).", "HSE06 DFPT permittivity and Born charges with their ground state (44 atoms, 18 k-points, further k-points of its own for the field's response, spin-polarised): 46 min on 32 vCPUs (Intel Xeon).", "Together these used 114 vCPU-hours."]}}